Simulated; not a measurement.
{"material": "amorphous Si₈₅B₁₅ oxide", "nominal_atomic_percent": {"B": 5.13, "O": 65.81, "Si": 29.06}, "how_its_cells_were_made": "The learned potential PET-MAD-S 1.6 cooled 6 melts of about 100 atoms (starting temperature 4300 to 4500 K) at 120 K/ps, with its pressure corrected to DFT's, to 45% of their starting temperature, and then to 300 K in a few ps. VASP, in r²SCAN+rVV10 without spin, then relaxed each glass's atoms and volume at 0 K. Springs kept the hot anions from pairing. So fast a quench leaves more disorder than a real glass has, and the composition may really crystallise or unmix.", "caution": "Some of these results are doubtful; see the notes after them.", "cell": "Number 3 of 6. One cell's values scatter about the glass's.", "atoms_in_the_cell": {"B": 6, "O": 67, "Si": 29}, "structure": {"method": "A learned potential's quench, last relaxed in r²SCAN+rVV10 by our DFT code.", "cubic_cell_side_angstrom": 11.509, "positions_angstrom": {"B": [[10.09, 8.57, 4.66], [3.39, 1.16, 0.63], [1.16, 3.54, 10.73], [9.15, 3.39, 7.82], [10.5, 11.0, 5.43], [9.95, 11.16, 1.4]], "O": [[2.9, 0.5, 4.4], [10.48, 9.86, 4.69], [0.5, 4.22, 9.74], [4.64, 7.48, 6.41], [2.38, 6.54, 10.91], [10.12, 5.99, 10.06], [6.96, 3.02, 11.03], [4.78, 5.21, 10.58], [5.56, 3.27, 8.82], [6.87, 0.99, 9.34], [10.31, 9.84, 1.6], [6.59, 9.09, 4.91], [3.04, 8.09, 1.46], [10.13, 4.35, 7.92], [2.16, 10.35, 2.47], [4.95, 4.88, 5.76], [9.51, 2.95, 11.35], [6.95, 6.57, 5.74], [9.12, 2.55, 6.75], [2.58, 7.61, 7.96], [5.79, 5.77, 8.05], [2.01, 8.12, 3.82], [9.0, 8.14, 5.36], [9.25, 9.38, 8.67], [1.42, 3.41, 3.18], [10.85, 2.68, 4.71], [0.6, 2.49, 11.38], [0.66, 0.92, 3.2], [3.59, 4.66, 3.59], [11.5, 11.19, 6.34], [8.12, 5.34, 11.48], [3.84, 1.08, 11.01], [10.85, 7.66, 3.94], [3.0, 9.64, 6.21], [10.74, 0.52, 0.69], [6.72, 11.47, 0.28], [10.66, 2.74, 2.1], [6.61, 10.33, 2.6], [0.76, 7.59, 6.04], [8.22, 2.53, 4.3], [6.62, 1.48, 2.47], [0.49, 7.77, 0.91], [0.45, 9.12, 8.04], [7.24, 8.5, 7.38], [8.91, 11.21, 10.47], [3.31, 4.89, 8.77], [4.47, 2.46, 4.97], [7.87, 7.39, 9.77], [4.27, 9.69, 8.19], [9.56, 0.45, 5.19], [4.11, 0.58, 6.75], [6.86, 9.85, 9.65], [10.93, 9.41, 10.67], [8.18, 3.29, 8.77], [1.18, 5.71, 4.3], [4.38, 9.26, 3.45], [9.4, 7.66, 0.42], [5.43, 11.44, 4.62], [11.02, 11.36, 8.9], [8.8, 0.14, 1.95], [6.09, 3.87, 3.55], [2.0, 11.29, 8.05], [2.41, 3.92, 11.09], [0.3, 6.38, 8.24], [2.96, 1.25, 1.86], [8.02, 3.63, 1.89], [1.9, 5.7, 1.81]], "Si": [[10.71, 2.15, 0.59], [0.82, 7.28, 4.49], [3.13, 5.2, 10.39], [0.51, 10.72, 7.79], [3.69, 8.49, 7.19], [8.85, 6.61, 10.81], [3.37, 10.8, 7.36], [7.77, 8.75, 8.88], [7.24, 2.86, 3.07], [1.0, 7.66, 7.61], [2.16, 0.36, 2.99], [11.0, 5.21, 8.98], [7.19, 0.1, 1.82], [10.05, 10.35, 9.7], [2.04, 4.89, 3.21], [2.93, 8.96, 2.82], [4.95, 4.75, 8.99], [10.69, 8.65, 0.56], [8.16, 3.76, 0.3], [9.44, 2.07, 5.25], [0.14, 2.46, 3.34], [5.58, 6.15, 6.49], [6.89, 2.6, 9.47], [5.73, 10.01, 3.91], [4.76, 3.96, 4.45], [4.26, 0.89, 5.17], [1.94, 7.04, 0.89], [7.28, 11.27, 10.3], [7.47, 8.11, 5.83]]}}, "density": {"method": "The volume that VASP's r²SCAN+rVV10 gave after the learned potential's quench.", "known_error": "It was 4% from the measured density (root mean square) in 45 oxide glasses and dense films.", "g_per_cm3": 2.13}, "thermal_conductivity": {"method": "Calculated by the harmonic theory of Allen and Feldman, in r²SCAN+rVV10 without spin, by our plane-wave PAW DFT code. That relaxed the cell's atoms again at its volume, to 0.003 eV/Å, and found its force constants by perturbation theory, at 500 eV and Γ. They were interpolated to 4×4×4 wavevectors, with the long-ranged forces of the Born charges. A mode's diffusivity sums its couplings to the others by the heat flux, and we gave that sum's delta function a Gaussian's standard deviation of 1.5 meV, which is four spacings of the lower half of the modes. The modes have Bose–Einstein statistics, and the structure is frozen at every temperature. Anharmonicity, the long free paths of sound waves, any electrons' heat and a film's interfaces are left out.", "known_error": "It usually reads low, and it failed its check on films. For about 55 bulk oxide glasses at room temperature, it gave a median 0.8 of the measured value, and 0.65 to 1.1 for eight in ten. About a quarter of those were measured as diffusivities, which we multiplied by our own heat capacities. For 19 oxide and nitride films the median was 0.8 too, but that range was 0.5 to 1.6, and it predicted the changes between one laboratory's films no better than assuming none. In–Zn and In–Ga–Zn oxides read 0.45 to 0.75, and no oxide of Hf or Zr could be checked. Other temperatures are nearly unchecked, and the cold values can be much lower still, as Si₃N₄'s was at 100 K.", "at_300_k_w_per_m_k": 0.897, "along_x_y_and_z_at_300_k_w_per_m_k": [0.834, 1.07, 0.783], "by_temperature_w_per_m_k": {"100 K": 0.467, "150 K": 0.635, "200 K": 0.751, "250 K": 0.834, "300 K": 0.897, "400 K": 0.984, "500 K": 1.04, "600 K": 1.08}}, "dielectric_response": {"method": "Perturbation theory in r²SCAN+rVV10 by our DFT code, on a shifted 2×2×2 mesh, with the ions' part from the harmonic modes at Γ. One soft mode can dominate that part in a cell.", "known_error": "These weren't themselves checked against measurements. In 356 oxide cells both constants were a median 2% above those of a method in VASP, whose static constant erred by about 25% against measured oxides. That one was 1.6 to 1.8 times too high for five of nine films with much La or Zr, and only 0.4 to 0.6 of the four highest measured constants, those of Nb₂O₅, SrTa₂O₆, LaLuO₃ and a bismuth borate.", "electronic_dielectric_constant": 2.11, "static_dielectric_constant": 3.71, "mean_born_charges_e": {"B": 2.15, "O": -1.58, "Si": 3.21}}, "notes_on_the_results": {"caution": ["In this cell, as last relaxed in r²SCAN+rVV10 by our DFT code, boron has only two neighbours within 2 Å at 1 of 6 sites. The learned potential's fast quench often leaves such atoms, which a real glass needn't have. In r²SCAN+rVV10, cells with them typically have a harmonic mode at 1,800 to 2,100 cm⁻¹, which cells without them lack."]}, "run_times": ["r²SCAN+rVV10 relaxation, perturbation theory with a field and Allen–Feldman sums in our DFT code (102 atoms): 596 s on 16 vCPUs (AMD EPYC)."]}